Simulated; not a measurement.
{"material": "amorphous Al₀.₆Si₀.₄O₁.₂₄N₀.₃₁ on GaN", "family": "amorphous insulators on GaN and silicon carbide", "design": {"channel": "GaN", "host": "Al", "guest": "Si", "share": 0.4, "nitrogen": 0.2}, "what": "one periodic stack of amorphous Al₀.₆Si₀.₄O₁.₂₄N₀.₃₁ and GaN(0001), with two interfaces", "formula": "Al32Ga120H18N138O72Si21", "method": "Quenched from the melt with the learned potential PET-MAD, and partly relaxed in r²SCAN with the channel's inner planes held. The barriers use this stack's line-up, HSE06 edges for the channel, and dielectric-dependent PBE0 edges for the vibrating glass. The channel is two mirrored halves, whose backs are capped with hydrogen and face each other across a gap.", "check_against_measurements": {"summary": "Barriers for holes were compared with 18 photoemission values from three groups, mostly of simple oxides on GaN. A change of insulator within one group's values was 0.63 eV off, against 1.03 eV for predicting no change, but among the metal oxides alone it was hardly better than predicting no change. Barriers for electrons failed the same check (1.6 eV off, no better than no change), and oxynitrides, the interface's own dipole and the other properties are unchecked.", "properties": {"barrier for holes": {"bar": "missed, with an error in a change of 0.63 eV, where 0.5 was allowed and predicting no change gives 1.03", "least_change_taken_as_resolved": "0.65 eV"}}, "failed": {"barrier for electrons": "an error in a change of 1.63 eV, against a bar of 0.50 and 1.60 for predicting no change"}}, "known_limit": "Against 12 measured cases on GaN and SiC, ten of this method's conduction edges were within about 0.8 eV, as often high as low. MgO's was about 3 eV too low, and that of an oxide of Al and Ti 1.5 eV too high. So a change in the barrier for electrons between insulators was no better than predicting none.", "caveats": ["By our own rule, a cell is partly crystallised if its cations' strongest Bragg peak is over half a perfect crystal's. Glassy ones have 0.15 to 0.4 of it, and some lie between.", "The hybrid's gaps of these glasses can miss those of real films by about 2 eV either way. Silica's is 9.9 eV against a measured 8.9 (Afanas'ev and Stesmans, 2000), and MgO's barriers on GaN are 2.3 eV for holes and 0.1 for electrons, against a measured 1.2 and 2.8 (Supardan and colleagues, 2019)."], "against_photoemission": "This very pair wasn't compared. In the check's Al₂O₃ on GaN, the insulator's conduction edge over the channel's valence edge is 0.13 eV above the median of 3 series of measurements (whose values span 0.8 eV), and the barrier for holes is within 0.1 eV of the median of 2 series of measurements (whose values span 0.8 eV). In the check's Al₀.₆₄Ti₀.₃₆O₁.₆₈ on GaN, the insulator's conduction edge over the channel's valence edge is 1.55 eV above one group's measured value, and the barrier for holes is 0.66 eV above one group's measured value. Nitrogen moves the valence edge, and this design may miss by another amount.", "quench_ps": 13.8, "partly_crystallised": false, "strongest_bragg_peak_of_the_cations": 0.237, "barriers_ev": {"electrons": 3.401, "holes": 0.117}, "r2scan_gap_at_one_k_point_ev": 0.543, "largest_force_left_ev_angstrom": 0.076, "structure_from_learned_potential": {"lattice_angstrom": [[9.567, 5.524, 0.0], [-9.567, 5.524, 0.0], [0.0, 0.0, 47.098]], "sites_fractional": [["Ga", 0.0093, 0.5058, 0.5931], ["Ga", 0.1726, 0.8409, 0.5898], ["Ga", 0.003, 0.0013, 0.5963], ["Ga", 0.1743, 0.3366, 0.5948], ["Ga", 0.3415, 0.6741, 0.5936], ["Ga", 0.3367, 0.1772, 0.5937], ["Ga", 0.5078, 0.5118, 0.5968], ["Ga", 0.6726, 0.8431, 0.5969], ["Ga", 0.5022, 0.9999, 0.5959], ["Ga", 0.6684, 0.3345, 0.5987], ["Ga", 0.8413, 0.6691, 0.5945], ["Ga", 0.8422, 0.172, 0.5935], ["N", 0.1747, 0.6735, 0.58], ["N", 0.3409, 0.0108, 0.5815], ["N", 0.1666, 0.167, 0.5814], ["N", 0.3423, 0.5079, 0.581], ["N", 0.5072, 0.8389, 0.5815], ["N", 0.507, 0.3424, 0.5833], ["N", 0.6774, 0.678, 0.5828], ["N", 0.8381, 0.0014, 0.5816], ["N", 0.6689, 0.1693, 0.5837], ["N", 0.8355, 0.4977, 0.5824], ["N", 0.0023, 0.8357, 0.5807], ["N", 0.0085, 0.3401, 0.5813], ["Ga", 0.1678, 0.6667, 0.539], ["Ga", 0.3355, 0.0024, 0.5397], ["Ga", 0.1658, 0.1662, 0.5402], ["Ga", 0.3349, 0.5008, 0.5402], ["Ga", 0.5014, 0.8341, 0.5402], ["Ga", 0.5018, 0.3356, 0.541], ["Ga", 0.6678, 0.6686, 0.5409], ["Ga", 0.8336, 0.999, 0.5404], ["Ga", 0.6667, 0.1675, 0.5412], ["Ga", 0.8328, 0.4989, 0.5406], ["Ga", 0.9989, 0.8338, 0.5396], ["Ga", 0.0015, 0.3341, 0.5399], ["N", 0.0, 0.5, 0.527], ["N", 0.1667, 0.8333, 0.527], ["N", 0.0, 0.0, 0.527], ["N", 0.1667, 0.3333, 0.527], ["N", 0.3333, 0.6667, 0.527], ["N", 0.3333, 0.1667, 0.527], ["N", 0.5, 0.5, 0.527], ["N", 0.6667, 0.8333, 0.527], ["N", 0.5, 0.0, 0.527], ["N", 0.6667, 0.3333, 0.527], ["N", 0.8333, 0.6667, 0.527], ["N", 0.8333, 0.1667, 0.527], ["Ga", 0.0, 0.5, 0.4854], ["Ga", 0.1667, 0.8333, 0.4854], ["Ga", 0.0, 0.0, 0.4854], ["Ga", 0.1667, 0.3333, 0.4854], ["Ga", 0.3333, 0.6667, 0.4854], ["Ga", 0.3333, 0.1667, 0.4854], ["Ga", 0.5, 0.5, 0.4854], ["Ga", 0.6667, 0.8333, 0.4854], ["Ga", 0.5, 0.0, 0.4854], ["Ga", 0.6667, 0.3333, 0.4854], ["Ga", 0.8333, 0.6667, 0.4854], ["Ga", 0.8333, 0.1667, 0.4854], ["N", 0.1667, 0.6667, 0.4718], ["N", 0.3333, 1.0, 0.4718], ["N", 0.1667, 0.1667, 0.4718], ["N", 0.3333, 0.5, 0.4718], ["N", 0.5, 0.8333, 0.4718], ["N", 0.5, 0.3333, 0.4718], ["N", 0.6667, 0.6667, 0.4718], ["N", 0.8333, 1.0, 0.4718], ["N", 0.6667, 0.1667, 0.4718], ["N", 0.8333, 0.5, 0.4718], ["N", 0.0, 0.8333, 0.4718], ["N", 1.0, 0.3333, 0.4718], ["Ga", 0.1667, 0.6667, 0.4303], ["Ga", 0.3333, 1.0, 0.4303], ["Ga", 0.1667, 0.1667, 0.4303], ["Ga", 0.3333, 0.5, 0.4303], ["Ga", 0.5, 0.8333, 0.4303], ["Ga", 0.5, 0.3333, 0.4303], ["Ga", 0.6667, 0.6667, 0.4303], ["Ga", 0.8333, 1.0, 0.4303], ["Ga", 0.6667, 0.1667, 0.4303], ["Ga", 0.8333, 0.5, 0.4303], ["Ga", 0.0, 0.8333, 0.4303], ["Ga", 1.0, 0.3333, 0.4303], ["N", 0.0, 0.5, 0.4167], ["N", 0.1667, 0.8333, 0.4167], ["N", 0.0, 0.0, 0.4167], ["N", 0.1667, 0.3333, 0.4167], ["N", 0.3333, 0.6667, 0.4167], ["N", 0.3333, 0.1667, 0.4167], ["N", 0.5, 0.5, 0.4167], ["N", 0.6667, 0.8333, 0.4167], ["N", 0.5, 0.0, 0.4167], ["N", 0.6667, 0.3333, 0.4167], ["N", 0.8333, 0.6667, 0.4167], ["N", 0.8333, 0.1667, 0.4167], ["Ga", 0.0, 0.5, 0.3752], ["Ga", 0.1667, 0.8333, 0.3752], ["Ga", 0.0, 0.0, 0.3752], ["Ga", 0.1667, 0.3333, 0.3752], ["Ga", 0.3333, 0.6667, 0.3752], ["Ga", 0.3333, 0.1667, 0.3752], ["Ga", 0.5, 0.5, 0.3752], ["Ga", 0.6667, 0.8333, 0.3752], ["Ga", 0.5, 0.0, 0.3752], ["Ga", 0.6667, 0.3333, 0.3752], ["Ga", 0.8333, 0.6667, 0.3752], ["Ga", 0.8333, 0.1667, 0.3752], ["N", 0.1667, 0.6667, 0.3616], ["N", 0.3333, 1.0, 0.3616], ["N", 0.1667, 0.1667, 0.3616], ["N", 0.3333, 0.5, 0.3616], ["N", 0.5, 0.8333, 0.3616], ["N", 0.5, 0.3333, 0.3616], ["N", 0.6667, 0.6667, 0.3616], ["N", 0.8333, 1.0, 0.3616], ["N", 0.6667, 0.1667, 0.3616], ["N", 0.8333, 0.5, 0.3616], ["N", 0.0, 0.8333, 0.3616], ["N", 1.0, 0.3333, 0.3616], ["H", 0.3333, 1.0, 0.3399], ["H", 0.1667, 0.1667, 0.3399], ["H", 0.3333, 0.5, 0.3399], ["H", 0.5, 0.8333, 0.3399], ["H", 0.6667, 0.6667, 0.3399], ["H", 0.6667, 0.1667, 0.3399], ["H", 0.8333, 0.5, 0.3399], ["H", 0.0, 0.8333, 0.3399], ["H", 1.0, 0.3333, 0.3399], ["Ga", 0.0087, 0.4983, 0.9946], ["Ga", 0.1643, 0.8407, 0.0033], ["Ga", 0.0099, 0.9933, 0.9979], ["Ga", 0.1733, 0.3281, 0.9991], ["Ga", 0.3242, 0.6585, 0.0003], ["Ga", 0.3367, 0.1662, 0.0013], ["Ga", 0.5042, 0.4973, 0.0011], ["Ga", 0.673, 0.833, 0.0006], ["Ga", 0.5118, 0.9992, 0.9987], ["Ga", 0.6713, 0.3296, 0.003], ["Ga", 0.8348, 0.6594, 0.0021], ["Ga", 0.8467, 0.168, 0.997], ["N", 0.1615, 0.6714, 0.0138], ["N", 0.3416, 0.0002, 0.012], ["N", 0.1703, 0.162, 0.0144], ["N", 0.3371, 0.4962, 0.0133], ["N", 0.4994, 0.825, 0.0123], ["N", 0.5033, 0.33, 0.0149], ["N", 0.6701, 0.6657, 0.0133], ["N", 0.8428, 0.0005, 0.0121], ["N", 0.6778, 0.1652, 0.0137], ["N", 0.8379, 0.4963, 0.0137], ["N", 0.9949, 0.8263, 0.0157], ["N", 0.0087, 0.3356, 0.0117], ["Ga", 0.1646, 0.666, 0.0551], ["Ga", 0.3352, 0.0005, 0.0552], ["Ga", 0.1666, 0.1662, 0.0553], ["Ga", 0.3332, 0.4988, 0.055], ["Ga", 0.4995, 0.8318, 0.0546], ["Ga", 0.5003, 0.3329, 0.0559], ["Ga", 0.6672, 0.6668, 0.0554], ["Ga", 0.8357, 0.0014, 0.0543], ["Ga", 0.6689, 0.1662, 0.055], ["Ga", 0.8351, 0.4998, 0.0551], ["Ga", 0.9991, 0.8331, 0.0564], ["Ga", 0.0009, 0.3342, 0.0538], ["N", 0.0, 0.5, 0.0687], ["N", 0.1667, 0.8333, 0.0687], ["N", 0.0, 0.0, 0.0687], ["N", 0.1667, 0.3333, 0.0687], ["N", 0.3333, 0.6667, 0.0687], ["N", 0.3333, 0.1667, 0.0687], ["N", 0.5, 0.5, 0.0687], ["N", 0.6667, 0.8333, 0.0687], ["N", 0.5, 0.0, 0.0687], ["N", 0.6667, 0.3333, 0.0687], ["N", 0.8333, 0.6667, 0.0687], ["N", 0.8333, 0.1667, 0.0687], ["Ga", 0.0, 0.5, 0.1103], ["Ga", 0.1667, 0.8333, 0.1103], ["Ga", 0.0, 0.0, 0.1103], ["Ga", 0.1667, 0.3333, 0.1103], ["Ga", 0.3333, 0.6667, 0.1103], ["Ga", 0.3333, 0.1667, 0.1103], ["Ga", 0.5, 0.5, 0.1103], ["Ga", 0.6667, 0.8333, 0.1103], ["Ga", 0.5, 0.0, 0.1103], ["Ga", 0.6667, 0.3333, 0.1103], ["Ga", 0.8333, 0.6667, 0.1103], ["Ga", 0.8333, 0.1667, 0.1103], ["N", 0.1667, 0.6667, 0.1239], ["N", 0.3333, 1.0, 0.1239], ["N", 0.1667, 0.1667, 0.1239], ["N", 0.3333, 0.5, 0.1239], ["N", 0.5, 0.8333, 0.1239], ["N", 0.5, 0.3333, 0.1239], ["N", 0.6667, 0.6667, 0.1239], ["N", 0.8333, 1.0, 0.1239], ["N", 0.6667, 0.1667, 0.1239], ["N", 0.8333, 0.5, 0.1239], ["N", 0.0, 0.8333, 0.1239], ["N", 1.0, 0.3333, 0.1239], ["Ga", 0.1667, 0.6667, 0.1654], ["Ga", 0.3333, 1.0, 0.1654], ["Ga", 0.1667, 0.1667, 0.1654], ["Ga", 0.3333, 0.5, 0.1654], ["Ga", 0.5, 0.8333, 0.1654], ["Ga", 0.5, 0.3333, 0.1654], ["Ga", 0.6667, 0.6667, 0.1654], ["Ga", 0.8333, 1.0, 0.1654], ["Ga", 0.6667, 0.1667, 0.1654], ["Ga", 0.8333, 0.5, 0.1654], ["Ga", 0.0, 0.8333, 0.1654], ["Ga", 1.0, 0.3333, 0.1654], ["N", 0.0, 0.5, 0.179], ["N", 0.1667, 0.8333, 0.179], ["N", 0.0, 0.0, 0.179], ["N", 0.1667, 0.3333, 0.179], ["N", 0.3333, 0.6667, 0.179], ["N", 0.3333, 0.1667, 0.179], ["N", 0.5, 0.5, 0.179], ["N", 0.6667, 0.8333, 0.179], ["N", 0.5, 0.0, 0.179], ["N", 0.6667, 0.3333, 0.179], ["N", 0.8333, 0.6667, 0.179], ["N", 0.8333, 0.1667, 0.179], ["Ga", 0.0, 0.5, 0.2206], ["Ga", 0.1667, 0.8333, 0.2206], ["Ga", 0.0, 0.0, 0.2206], ["Ga", 0.1667, 0.3333, 0.2206], ["Ga", 0.3333, 0.6667, 0.2206], ["Ga", 0.3333, 0.1667, 0.2206], ["Ga", 0.5, 0.5, 0.2206], ["Ga", 0.6667, 0.8333, 0.2206], ["Ga", 0.5, 0.0, 0.2206], ["Ga", 0.6667, 0.3333, 0.2206], ["Ga", 0.8333, 0.6667, 0.2206], ["Ga", 0.8333, 0.1667, 0.2206], ["N", 0.1667, 0.6667, 0.2342], ["N", 0.3333, 1.0, 0.2342], ["N", 0.1667, 0.1667, 0.2342], ["N", 0.3333, 0.5, 0.2342], ["N", 0.5, 0.8333, 0.2342], ["N", 0.5, 0.3333, 0.2342], ["N", 0.6667, 0.6667, 0.2342], ["N", 0.8333, 1.0, 0.2342], ["N", 0.6667, 0.1667, 0.2342], ["N", 0.8333, 0.5, 0.2342], ["N", 0.0, 0.8333, 0.2342], ["N", 1.0, 0.3333, 0.2342], ["H", 0.3333, 1.0, 0.2558], ["H", 0.1667, 0.1667, 0.2558], ["H", 0.3333, 0.5, 0.2558], ["H", 0.5, 0.8333, 0.2558], ["H", 0.6667, 0.6667, 0.2558], ["H", 0.6667, 0.1667, 0.2558], ["H", 0.8333, 0.5, 0.2558], ["H", 0.0, 0.8333, 0.2558], ["H", 1.0, 0.3333, 0.2558], ["O", 0.8406, 0.6609, 0.96], ["O", 0.4648, 0.0398, 0.7297], ["Si", 0.0496, 0.5251, 0.7608], ["N", 0.9263, 0.1501, 0.7534], ["O", 0.4108, 0.4652, 0.7744], ["O", 0.8784, 0.167, 0.6306], ["Al", 0.2057, 0.0911, 0.7944], ["Al", 0.5328, 0.7545, 0.7135], ["Al", 0.7307, 0.4198, 0.7758], ["O", 0.3792, 0.7145, 0.919], ["O", 0.0827, 0.6751, 0.7749], ["O", 0.6014, 0.2758, 0.7582], ["O", 0.8538, 0.4216, 0.6748], ["Al", 0.9748, 0.2935, 0.7805], ["Si", 0.222, 0.4539, 0.8881], ["O", 0.9096, 0.8064, 0.9141], ["O", 0.352, 0.6774, 0.6339], ["Al", 0.6903, 0.3784, 0.8961], ["O", 0.7131, 0.8511, 0.96], ["Al", 0.2295, 0.838, 0.7639], ["N", 0.6878, 0.5663, 0.683], ["N", 0.5309, 0.7773, 0.8602], ["Al", 0.7356, 0.6133, 0.7208], ["O", 0.3527, 0.6126, 0.7284], ["N", 0.7227, 0.2411, 0.9069], ["Al", 0.6917, 0.2588, 0.6723], ["N", 0.5302, 0.7246, 0.7805], ["O", 0.555, 0.514, 0.8195], ["Si", 0.624, 0.0805, 0.8913], ["O", 0.7737, 0.5005, 0.8132], ["Si", 0.1989, 0.484, 0.7174], ["O", 0.3148, 0.2549, 0.8112], ["O", 0.5707, 0.5626, 0.6332], ["O", 0.2044, 0.9271, 0.8536], ["O", 0.0148, 0.0314, 0.8622], ["O", 0.652, 0.6962, 0.9101], ["Al", 0.0145, 0.5218, 0.6913], ["N", 0.0638, 0.5112, 0.726], ["Al", 0.2123, 0.5142, 0.6464], ["N", 0.8546, 0.168, 0.9539], ["Si", 0.0565, 0.6935, 0.6445], ["N", 0.302, 0.2026, 0.8765], ["Al", 0.1902, 0.1271, 0.9429], ["O", 0.0744, 0.5574, 0.6323], ["Al", 0.48, 0.8214, 0.6558], ["O", 0.8219, 0.5427, 0.9112], ["Si", 0.0542, 0.7959, 0.706], ["N", 0.2193, 0.3638, 0.6329], ["O", 0.216, 0.5771, 0.9689], ["Si", 0.2106, 0.8416, 0.8254], ["Al", 0.2185, 0.6218, 0.934], ["O", 0.187, 0.335, 0.7203], ["O", 0.3252, 0.1686, 0.6344], ["N", 0.9191, 0.4519, 0.9571], ["O", 0.1533, 0.1609, 0.673], ["O", 0.7393, 0.1855, 0.7253], ["Al", 0.5281, 0.7577, 0.899], ["O", 0.5622, 0.0084, 0.9622], ["Si", 0.3921, 0.4213, 0.8083], ["Al", 0.3605, 0.6701, 0.844], ["Al", 0.4482, 0.3738, 0.8847], ["O", 0.0909, 0.1614, 0.9146], ["Al", 0.6927, 0.9929, 0.946], ["O", 0.6371, 0.3044, 0.9624], ["O", 0.3631, 0.2036, 0.9599], ["N", 0.1558, 0.466, 0.7734], ["Al", 0.111, 0.3935, 0.8356], ["O", 0.0023, 0.9666, 0.6342], ["Si", 0.5447, 0.5544, 0.6676], ["Si", 0.6346, 0.9271, 0.8416], ["Al", 0.5867, 0.6108, 0.7659], ["O", 0.916, 0.6962, 0.7237], ["Al", 0.3213, 0.0045, 0.6454], ["Al", 0.9635, 0.5601, 0.8105], ["Si", 0.5986, 0.1975, 0.7294], ["O", 0.6088, 0.6595, 0.7292], ["O", 0.1707, 0.8434, 0.6303], ["N", 0.8192, 0.7112, 0.8518], ["Al", 0.3089, 0.0433, 0.8828], ["O", 0.7078, 0.5514, 0.7591], ["O", 0.0238, 0.9088, 0.6895], ["Si", 0.3559, 0.9333, 0.7067], ["O", 0.0411, 0.9884, 0.8124], ["Al", 0.1008, 0.1938, 0.7428], ["Si", 0.7771, 0.0498, 0.6528], ["Si", 0.1363, 0.1725, 0.8792], ["Si", 0.5312, 0.876, 0.7832], ["Al", 0.7706, 0.5112, 0.6578], ["O", 0.373, 0.8134, 0.7683], ["N", 0.6318, 0.4575, 0.8691], ["O", 0.5342, 0.4817, 0.9628], ["O", 0.2142, 0.0014, 0.9156], ["Si", 0.9153, 0.5822, 0.9409], ["O", 0.5176, 0.6867, 0.6765], ["O", 0.1585, 0.2672, 0.9615], ["N", 0.8955, 0.416, 0.7775], ["O", 0.3785, 0.4798, 0.8939], ["O", 0.4259, 0.8419, 0.6916], ["N", 0.0826, 0.9643, 0.9637], ["Si", 0.6975, 0.5511, 0.838], ["O", 0.1699, 0.5014, 0.6819], ["O", 0.4651, 0.0459, 0.887], ["Al", 0.3442, 0.5968, 0.7688], ["O", 0.5933, 0.2693, 0.6996], ["O", 0.5303, 0.3439, 0.9165], ["Si", 0.5153, 0.3375, 0.9507], ["O", 0.2316, 0.5799, 0.8698], ["O", 0.3278, 0.0108, 0.6808], ["O", 0.8949, 0.6452, 0.6329], ["N", 0.2028, 0.8522, 0.7256], ["O", 0.0392, 0.7408, 0.8235], ["O", 0.5388, 0.9314, 0.8155], ["O", 0.6849, 0.0698, 0.8607], ["O", 0.6538, 0.0166, 0.7686], ["O", 0.4482, 0.9608, 0.6339], ["Si", 0.757, 0.061, 0.7409], ["O", 0.7778, 0.9493, 0.8275], ["Si", 0.0125, 0.0122, 0.6672], ["Al", 0.951, 0.0684, 0.8278], ["O", 0.0143, 0.4734, 0.8326], ["O", 0.2503, 0.9466, 0.7961], ["Al", 0.7694, 0.7559, 0.9395], ["O", 0.8729, 0.0201, 0.6743], ["N", 0.1208, 0.3094, 0.8686], ["O", 0.3073, 0.4935, 0.8247], ["O", 0.4038, 0.398, 0.6724], ["O", 0.0119, 0.2368, 0.8136], ["O", 0.6705, 0.3447, 0.6386], ["Al", 0.7751, 0.2787, 0.9445], ["Al", 0.0398, 0.2675, 0.9367], ["N", 0.0646, 0.6957, 0.6789], ["O", 0.6798, 0.0996, 0.6675], ["O", 0.0826, 0.7024, 0.9337], ["O", 0.6568, 0.8984, 0.6363], ["Al", 0.7754, 0.6686, 0.8889], ["O", 0.2824, 0.7502, 0.8253], ["O", 0.6382, 0.9548, 0.9101], ["Si", 0.2767, 0.2781, 0.6539], ["Al", 0.0725, 0.8632, 0.9319], ["Al", 0.9941, 0.8621, 0.8418], ["O", 0.6812, 0.9215, 0.721], ["O", 0.1333, 0.4417, 0.9185], ["O", 0.183, 0.12, 0.7596]]}, "structure_after_r2scan": {"lattice_angstrom": [[9.567, 5.524, 0.0], [-9.567, 5.524, 0.0], [0.0, 0.0, 47.098]], "sites_fractional": [["Ga", 0.0054, 0.5046, 0.5937], ["Ga", 0.1688, 0.8384, 0.5909], ["Ga", 0.9995, 0.9997, 0.5968], ["Ga", 0.1709, 0.3354, 0.5953], ["Ga", 0.3378, 0.6719, 0.5945], ["Ga", 0.3334, 0.1758, 0.5944], ["Ga", 0.5042, 0.5102, 0.5972], ["Ga", 0.6691, 0.8424, 0.5977], ["Ga", 0.498, 0.9983, 0.5968], ["Ga", 0.6647, 0.333, 0.5992], ["Ga", 0.8371, 0.6678, 0.595], ["Ga", 0.8386, 0.171, 0.5944], ["N", 0.1715, 0.672, 0.5804], ["N", 0.3366, 0.0086, 0.5819], ["N", 0.1639, 0.1659, 0.5816], ["N", 0.3391, 0.5066, 0.5813], ["N", 0.5034, 0.8373, 0.582], ["N", 0.5036, 0.3409, 0.5834], ["N", 0.6742, 0.6771, 0.5831], ["N", 0.835, 0.001, 0.582], ["N", 0.6652, 0.1677, 0.5839], ["N", 0.8324, 0.4967, 0.5826], ["N", 0.9994, 0.8343, 0.581], ["N", 0.0049, 0.3391, 0.5816], ["Ga", 0.1677, 0.6667, 0.5395], ["Ga", 0.335, 0.0022, 0.5402], ["Ga", 0.1656, 0.1662, 0.5405], ["Ga", 0.3347, 0.5009, 0.5405], ["Ga", 0.501, 0.8339, 0.5407], ["Ga", 0.5013, 0.3353, 0.5414], ["Ga", 0.6676, 0.6687, 0.5413], ["Ga", 0.8333, 0.999, 0.5409], ["Ga", 0.6661, 0.1672, 0.5416], ["Ga", 0.8324, 0.4987, 0.5409], ["Ga", 0.9987, 0.8337, 0.54], ["Ga", 0.0011, 0.334, 0.5403], ["N", 0.0, 0.5, 0.527], ["N", 0.1667, 0.8333, 0.527], ["N", 0.0, 0.0, 0.527], ["N", 0.1667, 0.3333, 0.527], ["N", 0.3333, 0.6667, 0.527], ["N", 0.3333, 0.1667, 0.527], ["N", 0.5, 0.5, 0.527], ["N", 0.6667, 0.8333, 0.527], ["N", 0.5, 0.0, 0.527], ["N", 0.6667, 0.3333, 0.527], ["N", 0.8333, 0.6667, 0.527], ["N", 0.8333, 0.1667, 0.527], ["Ga", 0.0, 0.5, 0.4854], ["Ga", 0.1667, 0.8333, 0.4854], ["Ga", 0.0, 0.0, 0.4854], ["Ga", 0.1667, 0.3333, 0.4854], ["Ga", 0.3333, 0.6667, 0.4854], ["Ga", 0.3333, 0.1667, 0.4854], ["Ga", 0.5, 0.5, 0.4854], ["Ga", 0.6667, 0.8333, 0.4854], ["Ga", 0.5, 0.0, 0.4854], ["Ga", 0.6667, 0.3333, 0.4854], ["Ga", 0.8333, 0.6667, 0.4854], ["Ga", 0.8333, 0.1667, 0.4854], ["N", 0.1667, 0.6667, 0.4718], ["N", 0.3333, 1.0, 0.4718], ["N", 0.1667, 0.1667, 0.4718], ["N", 0.3333, 0.5, 0.4718], ["N", 0.5, 0.8333, 0.4718], ["N", 0.5, 0.3333, 0.4718], ["N", 0.6667, 0.6667, 0.4718], ["N", 0.8333, 1.0, 0.4718], ["N", 0.6667, 0.1667, 0.4718], ["N", 0.8333, 0.5, 0.4718], ["N", 0.0, 0.8333, 0.4718], ["N", 1.0, 0.3333, 0.4718], ["Ga", 0.1667, 0.6667, 0.4303], ["Ga", 0.3333, 1.0, 0.4303], ["Ga", 0.1667, 0.1667, 0.4303], ["Ga", 0.3333, 0.5, 0.4303], ["Ga", 0.5, 0.8333, 0.4303], ["Ga", 0.5, 0.3333, 0.4303], ["Ga", 0.6667, 0.6667, 0.4303], ["Ga", 0.8333, 1.0, 0.4303], ["Ga", 0.6667, 0.1667, 0.4303], ["Ga", 0.8333, 0.5, 0.4303], ["Ga", 0.0, 0.8333, 0.4303], ["Ga", 1.0, 0.3333, 0.4303], ["N", 0.0, 0.5, 0.4167], ["N", 0.1667, 0.8333, 0.4167], ["N", 0.0, 0.0, 0.4167], ["N", 0.1667, 0.3333, 0.4167], ["N", 0.3333, 0.6667, 0.4167], ["N", 0.3333, 0.1667, 0.4167], ["N", 0.5, 0.5, 0.4167], ["N", 0.6667, 0.8333, 0.4167], ["N", 0.5, 0.0, 0.4167], ["N", 0.6667, 0.3333, 0.4167], ["N", 0.8333, 0.6667, 0.4167], ["N", 0.8333, 0.1667, 0.4167], ["Ga", 0.0, 0.5, 0.3752], ["Ga", 0.1667, 0.8333, 0.3752], ["Ga", 0.0, 0.0, 0.3752], ["Ga", 0.1667, 0.3333, 0.3752], ["Ga", 0.3333, 0.6667, 0.3752], ["Ga", 0.3333, 0.1667, 0.3752], ["Ga", 0.5, 0.5, 0.3752], ["Ga", 0.6667, 0.8333, 0.3752], ["Ga", 0.5, 0.0, 0.3752], ["Ga", 0.6667, 0.3333, 0.3752], ["Ga", 0.8333, 0.6667, 0.3752], ["Ga", 0.8333, 0.1667, 0.3752], ["N", 0.1667, 0.6667, 0.3616], ["N", 0.3333, 1.0, 0.3616], ["N", 0.1667, 0.1667, 0.3616], ["N", 0.3333, 0.5, 0.3616], ["N", 0.5, 0.8333, 0.3616], ["N", 0.5, 0.3333, 0.3616], ["N", 0.6667, 0.6667, 0.3616], ["N", 0.8333, 1.0, 0.3616], ["N", 0.6667, 0.1667, 0.3616], ["N", 0.8333, 0.5, 0.3616], ["N", 0.0, 0.8333, 0.3616], ["N", 1.0, 0.3333, 0.3616], ["H", 0.3333, 1.0, 0.3399], ["H", 0.1667, 0.1667, 0.3399], ["H", 0.3333, 0.5, 0.3399], ["H", 0.5, 0.8333, 0.3399], ["H", 0.6667, 0.6667, 0.3399], ["H", 0.6667, 0.1667, 0.3399], ["H", 0.8333, 0.5, 0.3399], ["H", 0.0, 0.8333, 0.3399], ["H", 1.0, 0.3333, 0.3399], ["Ga", 0.0051, 0.4953, 0.994], ["Ga", 0.1564, 0.8439, 0.0008], ["Ga", 0.0032, 0.9899, 0.9986], ["Ga", 0.1652, 0.3235, 0.9991], ["Ga", 0.3144, 0.6551, 0.0003], ["Ga", 0.3316, 0.1653, 0.0019], ["Ga", 0.4985, 0.496, 0.0013], ["Ga", 0.6662, 0.8301, 0.001], ["Ga", 0.5034, 0.9966, 0.9994], ["Ga", 0.6666, 0.3292, 0.0028], ["Ga", 0.83, 0.6577, 0.0027], ["Ga", 0.8385, 0.1646, 0.997], ["N", 0.1562, 0.6742, 0.0135], ["N", 0.3353, 0.9993, 0.0123], ["N", 0.1649, 0.1591, 0.0149], ["N", 0.3302, 0.4936, 0.0131], ["N", 0.4928, 0.8218, 0.0125], ["N", 0.4989, 0.3297, 0.015], ["N", 0.6646, 0.6635, 0.0136], ["N", 0.8365, 0.9981, 0.0122], ["N", 0.6715, 0.1638, 0.0137], ["N", 0.8332, 0.4946, 0.014], ["N", 0.9885, 0.8239, 0.0164], ["N", 0.002, 0.3317, 0.0119], ["Ga", 0.1635, 0.6672, 0.0545], ["Ga", 0.3338, 0.9996, 0.0549], ["Ga", 0.166, 0.166, 0.0554], ["Ga", 0.3323, 0.4986, 0.0548], ["Ga", 0.4984, 0.8312, 0.0546], ["Ga", 0.5, 0.3329, 0.0559], ["Ga", 0.6668, 0.6666, 0.0554], ["Ga", 0.8352, 0.0012, 0.0542], ["Ga", 0.6684, 0.1664, 0.0549], ["Ga", 0.8348, 0.4996, 0.0549], ["Ga", 0.9989, 0.8326, 0.0565], ["Ga", 0.9999, 0.3338, 0.0537], ["N", 0.0, 0.5, 0.0687], ["N", 0.1667, 0.8333, 0.0687], ["N", 0.0, 0.0, 0.0687], ["N", 0.1667, 0.3333, 0.0687], ["N", 0.3333, 0.6667, 0.0687], ["N", 0.3333, 0.1667, 0.0687], ["N", 0.5, 0.5, 0.0687], ["N", 0.6667, 0.8333, 0.0687], ["N", 0.5, 0.0, 0.0687], ["N", 0.6667, 0.3333, 0.0687], ["N", 0.8333, 0.6667, 0.0687], ["N", 0.8333, 0.1667, 0.0687], ["Ga", 0.0, 0.5, 0.1103], ["Ga", 0.1667, 0.8333, 0.1103], ["Ga", 0.0, 0.0, 0.1103], ["Ga", 0.1667, 0.3333, 0.1103], ["Ga", 0.3333, 0.6667, 0.1103], ["Ga", 0.3333, 0.1667, 0.1103], ["Ga", 0.5, 0.5, 0.1103], ["Ga", 0.6667, 0.8333, 0.1103], ["Ga", 0.5, 0.0, 0.1103], ["Ga", 0.6667, 0.3333, 0.1103], ["Ga", 0.8333, 0.6667, 0.1103], ["Ga", 0.8333, 0.1667, 0.1103], ["N", 0.1667, 0.6667, 0.1239], ["N", 0.3333, 1.0, 0.1239], ["N", 0.1667, 0.1667, 0.1239], ["N", 0.3333, 0.5, 0.1239], ["N", 0.5, 0.8333, 0.1239], ["N", 0.5, 0.3333, 0.1239], ["N", 0.6667, 0.6667, 0.1239], ["N", 0.8333, 1.0, 0.1239], ["N", 0.6667, 0.1667, 0.1239], ["N", 0.8333, 0.5, 0.1239], ["N", 0.0, 0.8333, 0.1239], ["N", 1.0, 0.3333, 0.1239], ["Ga", 0.1667, 0.6667, 0.1654], ["Ga", 0.3333, 1.0, 0.1654], ["Ga", 0.1667, 0.1667, 0.1654], ["Ga", 0.3333, 0.5, 0.1654], ["Ga", 0.5, 0.8333, 0.1654], ["Ga", 0.5, 0.3333, 0.1654], ["Ga", 0.6667, 0.6667, 0.1654], ["Ga", 0.8333, 1.0, 0.1654], ["Ga", 0.6667, 0.1667, 0.1654], ["Ga", 0.8333, 0.5, 0.1654], ["Ga", 0.0, 0.8333, 0.1654], ["Ga", 1.0, 0.3333, 0.1654], ["N", 0.0, 0.5, 0.179], ["N", 0.1667, 0.8333, 0.179], ["N", 0.0, 0.0, 0.179], ["N", 0.1667, 0.3333, 0.179], ["N", 0.3333, 0.6667, 0.179], ["N", 0.3333, 0.1667, 0.179], ["N", 0.5, 0.5, 0.179], ["N", 0.6667, 0.8333, 0.179], ["N", 0.5, 0.0, 0.179], ["N", 0.6667, 0.3333, 0.179], ["N", 0.8333, 0.6667, 0.179], ["N", 0.8333, 0.1667, 0.179], ["Ga", 0.0, 0.5, 0.2206], ["Ga", 0.1667, 0.8333, 0.2206], ["Ga", 0.0, 0.0, 0.2206], ["Ga", 0.1667, 0.3333, 0.2206], ["Ga", 0.3333, 0.6667, 0.2206], ["Ga", 0.3333, 0.1667, 0.2206], ["Ga", 0.5, 0.5, 0.2206], ["Ga", 0.6667, 0.8333, 0.2206], ["Ga", 0.5, 0.0, 0.2206], ["Ga", 0.6667, 0.3333, 0.2206], ["Ga", 0.8333, 0.6667, 0.2206], ["Ga", 0.8333, 0.1667, 0.2206], ["N", 0.1667, 0.6667, 0.2342], ["N", 0.3333, 1.0, 0.2342], ["N", 0.1667, 0.1667, 0.2342], ["N", 0.3333, 0.5, 0.2342], ["N", 0.5, 0.8333, 0.2342], ["N", 0.5, 0.3333, 0.2342], ["N", 0.6667, 0.6667, 0.2342], ["N", 0.8333, 1.0, 0.2342], ["N", 0.6667, 0.1667, 0.2342], ["N", 0.8333, 0.5, 0.2342], ["N", 0.0, 0.8333, 0.2342], ["N", 1.0, 0.3333, 0.2342], ["H", 0.3333, 1.0, 0.2558], ["H", 0.1667, 0.1667, 0.2558], ["H", 0.3333, 0.5, 0.2558], ["H", 0.5, 0.8333, 0.2558], ["H", 0.6667, 0.6667, 0.2558], ["H", 0.6667, 0.1667, 0.2558], ["H", 0.8333, 0.5, 0.2558], ["H", 0.0, 0.8333, 0.2558], ["H", 1.0, 0.3333, 0.2558], ["O", 0.8239, 0.6504, 0.9612], ["O", 0.4432, 0.0269, 0.7309], ["Si", 0.0253, 0.5106, 0.7618], ["N", 0.9025, 0.1359, 0.7547], ["O", 0.3828, 0.4503, 0.7754], ["O", 0.8658, 0.166, 0.6317], ["Al", 0.1742, 0.0741, 0.795], ["Al", 0.51, 0.7425, 0.7145], ["Al", 0.706, 0.4064, 0.7767], ["O", 0.3607, 0.701, 0.9226], ["O", 0.0593, 0.6611, 0.7757], ["O", 0.5761, 0.2615, 0.7595], ["O", 0.8363, 0.4126, 0.6758], ["Al", 0.9482, 0.2786, 0.7813], ["Si", 0.1961, 0.438, 0.8894], ["O", 0.8857, 0.79, 0.9153], ["O", 0.3417, 0.6737, 0.6346], ["Al", 0.6639, 0.3624, 0.8968], ["O", 0.6981, 0.8416, 0.9606], ["Al", 0.2055, 0.8237, 0.7649], ["N", 0.6752, 0.5613, 0.6836], ["N", 0.5011, 0.7632, 0.8619], ["Al", 0.7158, 0.6046, 0.7218], ["O", 0.3294, 0.6012, 0.7295], ["N", 0.6972, 0.2258, 0.9078], ["Al", 0.6754, 0.2508, 0.6738], ["N", 0.5062, 0.7089, 0.7817], ["O", 0.5238, 0.4929, 0.821], ["Si", 0.5982, 0.066, 0.8921], ["O", 0.7465, 0.485, 0.8141], ["Si", 0.1763, 0.4706, 0.7187], ["O", 0.2786, 0.2388, 0.812], ["O", 0.5609, 0.5586, 0.6337], ["O", 0.173, 0.9105, 0.8546], ["O", 0.9867, 0.0166, 0.8629], ["O", 0.6264, 0.6812, 0.9112], ["Al", 0.9976, 0.5121, 0.692], ["N", 0.0398, 0.4963, 0.7269], ["Al", 0.2024, 0.5108, 0.6478], ["N", 0.8368, 0.1566, 0.9545], ["Si", 0.0443, 0.6883, 0.6454], ["N", 0.2757, 0.187, 0.8771], ["Al", 0.1749, 0.1122, 0.9429], ["O", 0.0645, 0.5538, 0.633], ["Al", 0.4694, 0.8167, 0.6569], ["O", 0.7942, 0.5261, 0.9127], ["Si", 0.0348, 0.7866, 0.707], ["N", 0.2093, 0.3607, 0.6335], ["O", 0.1931, 0.5624, 0.9702], ["Si", 0.1805, 0.8258, 0.8263], ["Al", 0.1941, 0.6044, 0.9347], ["O", 0.1639, 0.3208, 0.721], ["O", 0.3159, 0.1644, 0.635], ["N", 0.8988, 0.439, 0.9581], ["O", 0.1427, 0.1554, 0.6733], ["O", 0.7163, 0.1731, 0.7269], ["Al", 0.5036, 0.745, 0.9005], ["O", 0.5472, 0.0015, 0.9628], ["Si", 0.3619, 0.4062, 0.8092], ["Al", 0.33, 0.6548, 0.8461], ["Al", 0.4215, 0.3583, 0.8851], ["O", 0.0691, 0.1439, 0.9155], ["Al", 0.6741, 0.9817, 0.9462], ["O", 0.62, 0.2973, 0.9628], ["O", 0.347, 0.198, 0.9608], ["N", 0.1308, 0.4507, 0.7745], ["Al", 0.0829, 0.3753, 0.8361], ["O", 0.991, 0.963, 0.6345], ["Si", 0.5334, 0.55, 0.6681], ["Si", 0.6053, 0.9106, 0.8428], ["Al", 0.5578, 0.5932, 0.7662], ["O", 0.8959, 0.6914, 0.7248], ["Al", 0.3117, 0.0002, 0.6465], ["Al", 0.9372, 0.5437, 0.8113], ["Si", 0.5757, 0.1852, 0.7305], ["O", 0.5835, 0.6441, 0.7296], ["O", 0.1608, 0.8386, 0.6312], ["N", 0.7899, 0.696, 0.8526], ["Al", 0.2831, 0.0282, 0.883], ["O", 0.6829, 0.5377, 0.7597], ["O", 0.0099, 0.9023, 0.6899], ["Si", 0.3353, 0.9213, 0.7077], ["O", 0.0099, 0.9712, 0.813], ["Al", 0.0765, 0.1809, 0.7438], ["Si", 0.7659, 0.0463, 0.6537], ["Si", 0.11, 0.1573, 0.8795], ["Si", 0.5072, 0.86, 0.7844], ["Al", 0.7578, 0.5058, 0.6585], ["O", 0.3463, 0.7948, 0.7701], ["N", 0.6068, 0.4442, 0.8703], ["O", 0.5213, 0.4768, 0.9628], ["O", 0.193, 0.9867, 0.9164], ["Si", 0.8928, 0.5675, 0.9415], ["O", 0.5027, 0.6802, 0.677], ["O", 0.1361, 0.2481, 0.9625], ["N", 0.8709, 0.4025, 0.7789], ["O", 0.351, 0.4613, 0.8956], ["O", 0.4073, 0.8317, 0.6923], ["N", 0.0766, 0.9495, 0.9655], ["Si", 0.6699, 0.5355, 0.8386], ["O", 0.1528, 0.4926, 0.6829], ["O", 0.4384, 0.0297, 0.8881], ["Al", 0.3187, 0.5874, 0.7702], ["O", 0.5723, 0.2571, 0.7005], ["O", 0.5053, 0.3294, 0.9169], ["Si", 0.4985, 0.3303, 0.9509], ["O", 0.2082, 0.5705, 0.8735], ["O", 0.3098, 0.0, 0.6816], ["O", 0.8834, 0.6401, 0.6333], ["N", 0.1826, 0.8403, 0.7266], ["O", 0.0097, 0.7244, 0.8243], ["O", 0.5118, 0.9164, 0.8165], ["O", 0.6577, 0.0553, 0.8614], ["O", 0.6291, 0.0015, 0.7699], ["O", 0.439, 0.9578, 0.6344], ["Si", 0.7333, 0.0475, 0.7423], ["O", 0.7485, 0.9313, 0.8292], ["Si", 0.0012, 0.007, 0.6678], ["Al", 0.9207, 0.0516, 0.8285], ["O", 0.9963, 0.465, 0.8337], ["O", 0.2217, 0.9312, 0.7972], ["Al", 0.7441, 0.7371, 0.9402], ["O", 0.8626, 0.0172, 0.675], ["N", 0.092, 0.2946, 0.87], ["O", 0.279, 0.4786, 0.8267], ["O", 0.3918, 0.3938, 0.673], ["O", 0.9798, 0.2201, 0.8148], ["O", 0.6585, 0.3392, 0.6389], ["Al", 0.756, 0.2669, 0.9447], ["Al", 0.0189, 0.2494, 0.9373], ["N", 0.0454, 0.686, 0.6797], ["O", 0.6665, 0.0925, 0.6687], ["O", 0.0608, 0.6865, 0.9342], ["O", 0.6477, 0.895, 0.6369], ["Al", 0.7452, 0.6496, 0.8893], ["O", 0.2552, 0.7376, 0.8277], ["O", 0.6143, 0.9411, 0.9109], ["Si", 0.266, 0.2737, 0.6544], ["Al", 0.0506, 0.8477, 0.9322], ["Al", 0.9628, 0.8446, 0.8423], ["O", 0.658, 0.9091, 0.722], ["O", 0.1104, 0.4239, 0.9203], ["O", 0.1543, 0.1012, 0.76]]}, "definitions": "The barrier for holes is the channel's valence edge less the insulator's, and that for electrons is the insulator's conduction edge less the channel's. By our own rule, the glass's valence edge passes over one filled level for every 20 anions, which in oxides usually puts it 0.2 to 0.7 eV under the highest, and with nitrogen can put it further. Its conduction edge passes over up to as many empty levels that are spread over fewer than ten atoms.", "run_times": ["r²SCAN and HSE06 on the channel's crystal (4 atoms): 11 s on 16 vCPUs (Intel Xeon).", "melt, quench and vibrations of the glass with PET-MAD, 6 runs (122 atoms): 1,473 to 1,569 s each on 4 vCPUs (Intel Xeon).", "r²SCAN relaxation of the glass in the DFT code, 6 runs (122 atoms): 117 to 403 s each on 16 vCPUs (AMD EPYC, Intel Xeon).", "levels of the glass in the DFT code, once with HSE06 and twice with dielectric-dependent PBE0, 6 runs (122 atoms): 204 to 504 s each on 16 vCPUs (Intel Xeon).", "melt and quench of the insulator on the channel with PET-MAD, 10 runs (311 atoms): 795 to 2,153 s each on 16 vCPUs (AMD EPYC, Intel Xeon).", "r²SCAN relaxation of the stack in the DFT code, 10 runs (401 atoms): 369 to 894 s each on 16 vCPUs (AMD EPYC, Intel Xeon)."]}